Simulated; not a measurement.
{"series": "the reactions of one O vacancy (at O130, a vacancy of O) in a stack of amorphous HfO₂ on amorphous In₂O₃, by the reagent", "what_changes": "the reagent", "about": "These values are gathered from the members' own records, and the series may have further members that aren't given here. A pair of members is compared in the methods that have both. The methods disagree on it if two put it in opposite orders, each by more than any stated margin, and it's otherwise too close to tell if one is within that margin. Signs are counted likewise. A percentage is null where the mean size is within the margin. Agreement between methods doesn't show that they're right.", "quantities": [{"quantity": "the barrier from the start, in eV", "methods_and_checks": ["Plane-wave PAW DFT, with waves that fade out about a cutoff of 510 eV and end at 561, the one k-point (¼, ¼, ¼) and 0.01 eV of Gaussian smearing. A learned potential proposed each route, and r²SCAN and HSE06 each relaxed its ends and its elastic band, unless a member's note says otherwise. The other hybrids are single points on HSE06's path, and the other functionals on r²SCAN's. Each member has its own lowest route, so the partner atoms can differ, as well as what the series changes. A route has a start and an end. Each is this route's own local minimum, with the reactants or the products side by side, and their lowest form can lie well under it. Against 10 measured activation energies of H₂'s reaction with dangling bonds and of the H's loss, with zero-point terms, HSE06 was 0.35 eV off on average (16% of their size). That missed our marks, but beat predicting no change between like cases. The others' mean misses were: HISS 0.36 eV (17%), r²SCAN 0.39 eV (18%). At the Si and Ge of a channel, its barriers counted from H₂ in the gas were on average 0.33 eV too low (21%), and its energies to free an H atom 0.48 eV too high (18%). Some of the measured barriers count from H₂ dissolved in the oxide, which could move that first error by 0.1 eV (6%) either way. Those are all in Si, SiGe, SiC or SiO₂, and no other material's, passivant's or step's energy was checked."], "members": [{"member": "H that leaves", "note": "The step is H in the O vacancy → the vacancy + H on a nearby anion, in a cell of charge +1. In HSE06 the program warned that an end may lie above its minimum, which would make the barrier from it too low. In HSE06 an atom over 5 Å away moves by over 0.4 Å between the ends, so the energies may include a change in the stack itself. The two paths differ in whether In13–O90, O129–Hf131, In13–O174 and Hf139–O250 change, so some of the functionals' spread may come from that.", "HSE06": 1.39, "HISS": 1.57, "r²SCAN": 1.41}, {"member": "a proton that strips its H", "note": "The step is H in the O vacancy + H on a nearby anion → the vacancy + H₂, in a cell of charge +2. In HSE06 the program warned that an end may lie above its minimum, which would make the barrier from it too low. In HSE06 and r²SCAN an atom over 5 Å away moves by over 0.4 Å between the ends, so the energies may include a change in the stack itself. In r²SCAN another route's start, with the reactants placed otherwise, lies 0.21 eV under this one's, so the barrier from there is that much higher. The two paths differ in whether In13–O90, In27–O71, O129–Hf131, Hf169–O183, In51–O61, Hf138–O227, In13–O174, In37–O71, In42–O81 and In51–O83 change, so some of the functionals' spread may come from that.", "HSE06": 1.32, "HISS": 1.45, "r²SCAN": 1.13}], "agreement": {"margin": 0.05, "all methods": {"on_each_member's_sign": {"agree": 2, "disagree": 0}, "on_each_pair's_order": {"agree": 1, "disagree": 0}}, "HISS against HSE06": {"on_each_member's_sign": {"agree": 2, "disagree": 0}, "on_each_pair's_order": {"agree": 1, "disagree": 0}, "mean_difference": 0.155, "mean_absolute_difference_as_percent_of_the_mean_size": 11.4, "mean_absolute_difference_in_changes_between_members_as_percent_of_their_mean_size": 71.4}, "r²SCAN against HSE06": {"on_each_member's_sign": {"agree": 2, "disagree": 0}, "on_each_pair's_order": {"agree": 1, "disagree": 0}, "mean_difference": -0.085, "mean_absolute_difference_as_percent_of_the_mean_size": 7.7, "mean_absolute_difference_in_changes_between_members_as_percent_of_their_mean_size": 300.0}}}, {"quantity": "the reverse barrier, in eV", "methods_and_checks": [{"for": ["H₂"], "about": "Plane-wave PAW DFT, with waves that fade out about a cutoff of 510 eV and end at 561, the one k-point (¼, ¼, ¼) and 0.01 eV of Gaussian smearing. A learned potential proposed each route, and r²SCAN and HSE06 each relaxed its ends and its elastic band, unless a member's note says otherwise. The other hybrids are single points on HSE06's path, and the other functionals on r²SCAN's. Each member has its own lowest route, so the partner atoms can differ, as well as what the series changes. A route has a start and an end. Each is this route's own local minimum, with the reactants or the products side by side, and their lowest form can lie well under it. A site alone was relaxed once from the clean stack's structure, with no search for lower forms. Against 10 measured activation energies of H₂'s reaction with dangling bonds and of the H's loss, with zero-point terms, HSE06 was 0.35 eV off on average (16% of their size). That missed our marks, but beat predicting no change between like cases. The others' mean misses were: HISS 0.36 eV (17%), r²SCAN 0.39 eV (18%). At the Si and Ge of a channel, its barriers counted from H₂ in the gas were on average 0.33 eV too low (21%), and its energies to free an H atom 0.48 eV too high (18%). Some of the measured barriers count from H₂ dissolved in the oxide, which could move that first error by 0.1 eV (6%) either way. Those are all in Si, SiGe, SiC or SiO₂, and no other material's, passivant's or step's energy was checked."}, {"for": ["a proton that strips its H"], "about": "Plane-wave PAW DFT, with waves that fade out about a cutoff of 510 eV and end at 561, the one k-point (¼, ¼, ¼) and 0.01 eV of Gaussian smearing. A learned potential proposed each route, and r²SCAN and HSE06 each relaxed its ends and its elastic band, unless a member's note says otherwise. The other hybrids are single points on HSE06's path, and the other functionals on r²SCAN's. Each member has its own lowest route, so the partner atoms can differ, as well as what the series changes. A route has a start and an end. Each is this route's own local minimum, with the reactants or the products side by side, and their lowest form can lie well under it. Against 10 measured activation energies of H₂'s reaction with dangling bonds and of the H's loss, with zero-point terms, HSE06 was 0.35 eV off on average (16% of their size). That missed our marks, but beat predicting no change between like cases. The others' mean misses were: HISS 0.36 eV (17%), r²SCAN 0.39 eV (18%). At the Si and Ge of a channel, its barriers counted from H₂ in the gas were on average 0.33 eV too low (21%), and its energies to free an H atom 0.48 eV too high (18%). Some of the measured barriers count from H₂ dissolved in the oxide, which could move that first error by 0.1 eV (6%) either way. Those are all in Si, SiGe, SiC or SiO₂, and no other material's, passivant's or step's energy was checked."}], "members": [{"member": "H₂", "note": "The step is the O vacancy + H₂ → 2 H on its cations. In HSE06 the program warned that an end may lie above its minimum, which would make the barrier from it too low. In HSE06 and r²SCAN an atom over 5 Å away moves by over 0.4 Å between the ends, so the energies may include a change in the stack itself. The two paths differ in whether In1–O225, In24–O174, In1–O91, In8–O239 and In46–O225 change, so some of the functionals' spread may come from that.", "HSE06": 0.91, "HISS": 0.96, "r²SCAN": 0.98, "r²SCAN+rVV10": 0.99, "RPBE": 1.22}, {"member": "a proton that strips its H", "note": "The step is H in the O vacancy + H on a nearby anion → the vacancy + H₂, in a cell of charge +2. In HSE06 the program warned that an end may lie above its minimum, which would make the barrier from it too low. In HSE06 and r²SCAN an atom over 5 Å away moves by over 0.4 Å between the ends, so the energies may include a change in the stack itself. In r²SCAN another route's start, with the reactants placed otherwise, lies 0.21 eV under this one's, so the barrier from there is that much higher. The two paths differ in whether In13–O90, In27–O71, O129–Hf131, Hf169–O183, In51–O61, Hf138–O227, In13–O174, In37–O71, In42–O81 and In51–O83 change, so some of the functionals' spread may come from that.", "HSE06": 0.26, "HISS": 0.42, "r²SCAN": 0.19}], "agreement": {"margin": 0.05, "all methods": {"on_each_member's_sign": {"agree": 2, "disagree": 0}, "on_each_pair's_order": {"agree": 1, "disagree": 0}}, "HISS against HSE06": {"on_each_member's_sign": {"agree": 2, "disagree": 0}, "on_each_pair's_order": {"agree": 1, "disagree": 0}, "mean_difference": 0.105, "mean_absolute_difference_as_percent_of_the_mean_size": 17.9, "mean_absolute_difference_in_changes_between_members_as_percent_of_their_mean_size": 16.9}, "r²SCAN against HSE06": {"on_each_member's_sign": {"agree": 2, "disagree": 0}, "on_each_pair's_order": {"agree": 1, "disagree": 0}, "mean_difference": 0.0, "mean_absolute_difference_as_percent_of_the_mean_size": 12.0, "mean_absolute_difference_in_changes_between_members_as_percent_of_their_mean_size": 21.5}}}]}